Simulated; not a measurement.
{"formula": "YMnRuGe2", "space_group": "I-4m2", "property": "surface energy and work function", "of": {"face": "(0 0 1)", "termination": "half a plane of Y, with Ge at 1.27 Å beneath it as cut"}, "method": {"name": "r²SCAN on a slab", "program": "dft", "known_error": "In our r²SCAN tests on four faces of Fe and Ni, work functions were 0.25 to 1.0 eV too low, and Fe's mean surface energy matched measurement; other magnets' are untested."}, "notes": ["The slab was started in the crystal's magnetic order, and no other was tried at the face.", "The surface stress is rough: in our test on one face of a metal, it went from 0.8 to 1.9 N/m with the mesh and the thickness.", "The moments are sizes, for each element's outermost atoms, however deep those lie. Each is within a sphere whose radius is about 0.4 of its atom's shortest bond, so a change in that bond at the face changes the value by that alone.", "The cut leaves half of one plane on each side, and a face that ends in a whole plane can have very different values.", "The cut breaks 24.7 Y–Ge (3.11 Å), 12.4 Y–Mn (3.36 Å), 12.4 Y–Ru (3.36 Å) and 6.2 Ge–Ge (2.54 Å) bonds per nm², for the two new faces together.", "The slab is bare and stoichiometric. A learned potential (PET-OMat) chose its cut and starting positions, from which r²SCAN relaxed it. A reconstruction may have been missed, and no other thickness was tried.", "The remaining notes are on the crystal's structure and ground state.", "r²SCAN can give a metal moments that are too large, or that the real one lacks, and can choose the wrong order."], "structure": {"cell": {"a": 4.024, "c": 10.745}, "sites": [["Y", "2a", 0, 0, 0], ["Mn", "2c", 0, 0.5, 0.25], ["Ru", "2d", 0, 0.5, 0.75], ["Ge", "4e", 0, 0, 0.382]], "relaxed_in": "r²SCAN", "starting_structure": "a calculated one from the Alexandria database", "slab": {"atoms": 20, "thickness_A": 10.7, "surface_cell": {"a": 5.69, "b": 5.69, "gamma": 90.0}}}, "values": {"surface_energy_J_per_m2": 1.57, "work_function_eV": 2.74, "tensile_surface_stress_averaged_over_directions_N_per_m": 0.5, "outer_atoms_move_out_from_slab_middle_A": {"Y": -0.5}, "moment_within_spheres_of_topmost_atoms_μB": {"Mn": 3.35}, "their_moment_within_spheres_in_the_crystal_μB": {"Mn": 3.26}}, "ground_state": {"method": "r²SCAN", "program": "dft", "energy_above_hull_meV_per_atom": 0, "magnetic_order": "ferromagnetic"}, "notes_on_the_results": {"notes": ["Another cut of this face gives 1.51 J/m², as the mean of its two sides.", "Another cut of this face gives 1.54 J/m², as the mean of its two sides."]}, "run_times": {"this_property": ["The learned potential PET-OMat, first guess at the structure, which DFT may not use (5 atoms): 8 s on 4 vCPUs (AMD EPYC).", "The learned potential PET-OMat, screening and relaxations of candidate slabs, 3 runs (at most 96 atoms): from 30 s (1 face) to 1.9 min (13 faces) on 16 vCPUs (Intel Xeon), summing to 3.1 min.", "r²SCAN relaxation in a fixed cell, 7 runs (spin-polarised, cell with vacuum): from 19 s (10 atoms, 81 k-points, 4 steps) to 3.8 min (40 atoms, 25 k-points, 5 steps) on 16 vCPUs (AMD EPYC), summing to 11 min.", "r²SCAN single point, 14 runs (spin-polarised): from 28 s (10 atoms, 196 k-points, cell with vacuum) to 4.3 min (40 atoms, 49 k-points, cell with vacuum) on 16 vCPUs, summing to 23 min.", "Together these used 9.7 vCPU-hours.", "These runs were for 7 cuts of its faces together."]}}